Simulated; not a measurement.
{"formula": "DyMgSn", "space_group": "I4/mmm", "property": "shifts of the vibrations at Γ with pressure", "method": {"name": "harmonic modes at Γ, from force constants by perturbation theory in r²SCAN, in cells with 2% less and more volume, with the shape and atoms relaxed", "program": "Our DFT code, with our own scripts for the modes and their slopes", "known_error": "In our only test on a metal, Sb, the slope was nearly twice the measured one, while in 14 insulators without moments, half of 62 measured slopes, all under 10 cm⁻¹ per GPa, were met within 0.4."}, "notes": ["A Grüneisen parameter is −d ln ν/d ln V, and a slope is that times the frequency over the bulk modulus, both at zero pressure and 0 K.", "In our tests, two codes' Grüneisen parameters differed by up to 0.15 for lines above 170 cm⁻¹, and mostly by up to 0.4 for those from 90 to 150, and none under 90 was compared. For a line near 90 cm⁻¹ that pressure softens fast, they were −5.9 and −4.4.", "In our tests on 20 non-magnetic metals in r²SCAN, 1.5 times the k-points along each axis changed the highest line's Grüneisen parameter by 3% or less in 18, and by 10 and 14% in the other two.", "The k-points can move a metal's low modes far: in our tests a denser mesh raised one by half in one metal, and made a large imaginary one real in another.", "Our tests of these vibrations against measurement had no crystal with a partly filled 4f shell in the core.", "The values leave out spin–orbit coupling.", "The remaining notes are on the crystal's structure and ground state.", "Dy is calculated as trivalent, with its 4f electrons held in the core, so their moment and levels are left out. Its PAW file is pslibrary's, regenerated with an added f projector that was set by agreement with VASP.", "The ground state's values with spin–orbit coupling are our DFT code's without it, plus the changes that VASP finds in r²SCAN, since our DFT code can't add it with our PAW files that hold 4f electrons in the core."], "caution": "Some of these results are doubtful; see the notes after them.", "values": {"highest_mode_slope_cm-1_per_GPa": 6.3, "highest_mode_gruneisen_parameter": 1.53, "least_gruneisen_parameter_of_modes_from_50_cm-1": 0.9, "modes": [{"frequency_cm-1": 65, "symmetry": "Eg", "allowed_in": "Raman", "gruneisen_parameter": 0.9, "slope_cm-1_per_GPa": 1.0, "kinetic_energy_and_motion": "Dy 59%, Sn 41%"}, {"frequency_cm-1": 88, "symmetry": "A1g", "allowed_in": "Raman", "gruneisen_parameter": 1.1, "slope_cm-1_per_GPa": 1.6, "kinetic_energy_and_motion": "Dy 83%, Sn 17%"}, {"frequency_cm-1": 129, "symmetry": "A1g", "allowed_in": "Raman", "gruneisen_parameter": 1.7, "slope_cm-1_per_GPa": 3.4, "kinetic_energy_and_motion": "Sn 83%, Dy 17%"}, {"frequency_cm-1": 132, "symmetry": "A2u", "allowed_in": "infrared", "gruneisen_parameter": 1.5, "slope_cm-1_per_GPa": 3.1, "kinetic_energy_and_motion": "Sn 59%, Dy 41%"}, {"frequency_cm-1": 133, "symmetry": "Eu", "allowed_in": "infrared", "gruneisen_parameter": 1.6, "slope_cm-1_per_GPa": 3.5, "kinetic_energy_and_motion": "Dy 47%, Sn 45%"}, {"frequency_cm-1": 139, "symmetry": "Eg", "allowed_in": "Raman", "gruneisen_parameter": 1.8, "slope_cm-1_per_GPa": 3.9, "kinetic_energy_and_motion": "Sn 59%, Dy 41%"}, {"frequency_cm-1": 154, "symmetry": "Eu", "allowed_in": "infrared", "gruneisen_parameter": 1.6, "slope_cm-1_per_GPa": 4.0, "kinetic_energy_and_motion": "Mg 84%, Sn 16%"}, {"frequency_cm-1": 205, "symmetry": "B2u", "allowed_in": "neither Raman nor infrared", "gruneisen_parameter": 1.76, "slope_cm-1_per_GPa": 5.8, "kinetic_energy_and_motion": "Mg 100%"}, {"frequency_cm-1": 229, "symmetry": "A2u", "allowed_in": "infrared", "gruneisen_parameter": 1.71, "slope_cm-1_per_GPa": 6.3, "kinetic_energy_and_motion": "Mg 92%"}, {"frequency_cm-1": 258, "symmetry": "Eu", "allowed_in": "infrared", "gruneisen_parameter": 1.53, "slope_cm-1_per_GPa": 6.3, "kinetic_energy_and_motion": "Mg 99%"}], "bulk_modulus_GPa": 62, "percent_change_of_axes_for_1_percent_of_volume": {"a": 0.33, "c": 0.35}}, "structure": {"cell": {"a": 4.382, "c": 15.848}, "sites": [["Dy", "4e", 0, 0, 0.1662], ["Mg", "4c", 0, 0.5, 0], ["Sn", "4e", 0, 0, 0.3637]], "relaxed_in": "r²SCAN", "starting_structure": "a calculated one from the Materials Project"}, "ground_state": {"method": "r²SCAN", "program": "our DFT code", "energy_above_hull_meV_per_atom": 0, "magnetic_order_without_4f_moments": "none"}, "notes_on_the_results": {"notes": ["If it's really a metal, free electrons largely hide the infrared lines.", "A separate calculation of its harmonic spectrum, by frozen waves, found no imaginary mode at its own wavevectors.", "The remaining notes are on the crystal's structure and ground state.", "Learned potentials relaxed some other structures of this formula and put them higher, and DFT didn't calculate them, so one may still be lower."]}, "run_times": {"this_property": ["Our DFT code, r²SCAN relaxation in a fixed cell, 5 runs (6 atoms, 576 k-points): from 10 s (2 steps) to 16 s (4 steps) on 16 vCPUs (Intel Xeon), summing to 61 s.", "Our DFT code, r²SCAN DFPT Γ-point phonons with their ground state, 3 runs (6 atoms, 576 k-points): 6.9 to 9.4 min each on 16 vCPUs (Intel Xeon), summing to 25 min.", "Together these used 7.1 vCPU-hours."]}}